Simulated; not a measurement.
{"formula": "Sc3Rh4Sb", "space_group": "R-3m", "property": "orbital make-up of the electronic states", "method": {"name": "r²SCAN, with Löwdin's projections of the states", "program": "our DFT code", "known_error": "In our tests on 61 crystals, our DFT code and VASP agreed within 0.05 eV on a centre and 1 point on a share nine times in ten, but another choice of orbitals often changes a share by 10 to 60% of itself, and typically moves a centre by 0.1 eV, or by 0.3 for an early metal's d and 0.7 for a metal's p."}, "notes": ["Our DFT code projects the states on free atoms' orbitals, made orthogonal by Löwdin's method, and our own script averages over energy, so counts and shares are approximate.", "A shell's centre is the mean energy of the middle 80% of its filled states, over all its element's atoms, and its marks are the means around their 10% and 90% points. Its count includes its share of the bonds, so a formally empty shell has one too.", "Energies are from the Fermi level, and states are counted down to −12 eV, or −17 for Sc 3d, Sb 5s and Sb 5p. A shell may have gaps between its marks, so its centre is a mean and needn't be a level. Weight in a distant band can pull a mark far out, and the centre too.", "Densities of states are of both spins, and are converged to about 5%, except beside narrow peaks and in dips. Those at the Fermi level are averaged over about 0.1 eV, so beside a steep edge they take in its tail.", "The rest of the states lies in shells that aren't named, such as most elements' outer s, or in no orbital, as between the atoms. Most metals' empty p shells aren't projected on, so their neighbours' counts and shares take in part of that weight.", "The d shell of Sc is wide enough to take in part of the neighbours' states, so its weight in the filled states and at the Fermi level can be too high.", "These states are calculated without spin–orbit coupling, which would split Sb 5p."], "values": {"filled_shells": {"Sc 3d": {"electrons_per_atom": 1.8, "centre_eV": -2.81, "lower_mark_eV": -4.8, "upper_mark_eV": -0.8}, "Rh 4d": {"electrons_per_atom": 8.5, "centre_eV": -2.9, "lower_mark_eV": -4.4, "upper_mark_eV": -1.5}, "Sb 5s": {"electrons_per_atom": 1.5, "centre_eV": -10.91, "lower_mark_eV": -11.5, "upper_mark_eV": -5.7}, "Sb 5p": {"electrons_per_atom": 3.5, "centre_eV": -4.64, "lower_mark_eV": -6.2, "upper_mark_eV": -0.9}}, "states_at_the_fermi_level_per_eV_per_atom": 0.67, "mean_states_per_eV_per_atom_in_ranges_from_the_fermi_level": {"−1.5 to 0 eV": 0.42, "−0.3 to 0 eV": 0.72, "0 to 0.3 eV": 0.57, "0 to 1.5 eV": 0.64}, "shares_at_the_fermi_level_percent": {"Rh 4d": 60, "Sc 3d": 15, "Sb 5p": 12, "Sb 5s": 1, "the rest": 12}, "states_at_the_fermi_level_per_eV_per_atom_of_its_element": {"Sc 3d": 0.28, "Rh 4d": 0.81, "Sb 5s": 0.03, "Sb 5p": 0.63}}, "structure": {"cell": {"a": 4.524, "c": 22.418}, "sites": [["Sc", "3a", 0, 0, 0], ["Sc", "6c", 0, 0, 0.2485], ["Rh", "6c", 0, 0, 0.1209], ["Rh", "6c", 0, 0, 0.3744], ["Sb", "3b", 0, 0, 0.5]], "relaxed_in": "r²SCAN", "starting_structure": "a calculated one from the Alexandria database"}, "ground_state": {"method": "r²SCAN", "program": "our DFT code", "energy_above_hull_meV_per_atom": 43, "magnetic_order": "none"}, "notes_on_the_results": {"notes": ["Within 1.5 eV of the Fermi level the density of states, per eV and atom and averaged over about 0.1 eV, is highest (0.86) at +1.35 eV. Within 1.5 eV of the Fermi level it is lowest (0.10) at −0.50 eV."]}, "run_times": {"this_property": ["Our DFT code, r²SCAN single point with density of states (8 atoms, 9×9×9 k-mesh, 17×17×17 k-mesh for the density of states): 25 s on 16 vCPUs (AMD EPYC)."]}}